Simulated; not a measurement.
{"formula": "Tl5Nb2S4Cl9", "space_group": "Immm", "property": "pair of antisites", "of": {"defect": "Nb and Tl on each other's sites", "charge": 0}, "method": {"name": "r²SCAN+rVV10 supercell, relaxed in a fixed cell", "program": "dft", "known_error": "It wasn't checked against measurement; in our tests larger cells changed it by up to 0.52 eV, and may change it by more where the two atoms aren't neighbours or leave their sites."}, "notes": ["Only the neutral defect was calculated, though in a crystal with a gap a charged one may cost less.", "An element's sites are numbered in the order in which the structure lists them.", "The values leave out spin–orbit coupling.", "The remaining notes are on the crystal's structure and ground state.", "The gap in r²SCAN+rVV10 is typically 20 to 30% too narrow, by our tests."], "values": {"energy_to_exchange_two_nearby_atoms_eV": null}, "structure": {"cell": {"a": 6.939, "b": 9.411, "c": 15.686}, "sites": [["Tl", "2a", 0, 0, 0], ["Tl", "8l", 0, 0.2834, 0.3343], ["Nb", "4j", 0.5, 0, 0.4079], ["S", "8n", 0.2558, 0.3932, 0], ["Cl", "2b", 0, 0.5, 0.5], ["Cl", "8l", 0, 0.2343, 0.1379], ["Cl", "8m", 0.2525, 0, 0.2891]], "relaxed_in": "r²SCAN+rVV10", "starting_structure": "a calculated one from the Materials Project"}, "ground_state": {"method": "r²SCAN+rVV10", "program": "dft", "energy_above_hull_meV_per_atom": 0, "magnetic_order": "none"}, "notes_on_the_results": {"notes": ["Its energy isn't settled. Of the 44 atoms over 5.1 Å away, it moves 1 by more than the 0.5 Å that is allowed. The largest such move is Tl's 0.72 Å, so the supercell may be too small for it, or the crystal unstable. In a supercell of 80 atoms that repeats every 11.7 Å, the calculation gave 3.88 eV for the exchange of Nb–Tl1 (4.92 Å). The swap is set against the supercell relaxed without it, which lies 0.08 eV under the undistorted crystal. The cell's net moment changed by 2.00 μB. A lone swap's energy in this crystal may be very different, so nothing here counts as a value. A learned potential (PET-OMat) gave DFT its first guess."]}, "run_times": {"this_property": ["The learned potential PET-OMat, relaxations of a supercell with an antisite pair (80 atoms, 3 defect positions): 2.7 min on 16 vCPUs (AMD EPYC).", "r²SCAN+rVV10 relaxation in a fixed cell, 12 runs (80 atoms, 4 k-points): from 47 s (6 steps) to 4.1 min (spin-polarised, 14 steps) on 16 vCPUs (AMD EPYC), summing to 20 min.", "r²SCAN+rVV10 single point, 8 runs (80 atoms): from 33 s (4 k-points, spin-polarised) to 1.8 min (8 k-points, spin-polarised) on 16 vCPUs (AMD EPYC), summing to 7.0 min.", "r²SCAN+rVV10 single point (20 atoms, 32 k-points): 18 s on 4 vCPUs (AMD EPYC).", "Together these used 8.0 vCPU-hours.", "Its runs, timed or not, include those on the perfect crystal."]}}